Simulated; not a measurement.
{"material": "amorphous SiO₂/largely crystalline HfO₂ with an oxide layer of 75% B and 25% Tm", "family": "dipole layers between amorphous silica and largely crystalline hafnia", "design": {"dopant": "Tm", "codopant": "B", "share": 75}, "added_cations_1e14_per_cm2": {"B": 5.44, "Tm": 1.81}, "method": "Learned potentials made this structure. NEP89 quenched the two films, and PET-MAD relaxed them, and then, with every mass set to 25 u, melted the middle of the stack at 5000 K, held it at 3200 K for 4.5 ps, cooled it to 1400 K in 9 ps and then to 100 K, and relaxed it. r²SCAN in our DFT code at 500 eV (PAW, Γ point, dipole correction) then relaxed it for up to 12 steps, towards 0.12 eV/Å. Atoms tagged 0 stayed where the potentials put them, and those tagged 2 moved as one body. The undoped stacks' and crystalline oxides' values were calculated beforehand in our DFT code, with the same PAW files. A threshold shift is the vacuum step of a blank, which is the same stack with a layer of HfO₂, less this stack's. The learned potential is poor for open 4f shells, so it melted Lu in place of Tm, and only the DFT relaxation tells the two apart. There Tm is trivalent, with its 4f electrons held in the core, so their levels are left out of the gap.", "check_against_measurements": "This method missed its check: for six elements, differences between mean shifts were 0.32 V off, where 0.25 was allowed and predicting no change gives 0.44. That supports a large change's direction, and not its size. The other quantities are unchecked. No measured shift was compared for B. No measured shift was compared for Tm.", "limits": "There is no silicon channel, gate metal or fixed charge, and the layer was put at the interface by hand. The potentials have no explicit long-range electrostatics. PET-MAD's energies favour large dipoles more than r²SCAN's do, so it probably exaggerates differences between layers. The slab's free faces can set its gap. The melt's height is fixed by an assumed volume for each oxide, which the added thickness mostly repeats.", "note": "This is one small glass. Its step scatters from glass to glass by 0.6 to 1.2 V, depending on the layer, so only the mean of many is a prediction. A state's shares are as our DFT code divides it among the atoms, and another division would give other shares.", "caution": "Some of these results are doubtful; see the notes after them.", "zero_of_the_shifts": "The blank only adds HfO₂ to HfO₂, which should shift nothing, yet its vacuum step lies 0.26 ± 0.05 V from that of the stack with no layer, for an unknown cause. So the zero of these shifts is unsure by about that much, and those from the blank were mostly more negative than the measured ones. This layer's mean shift is negative from the blank and positive from the stack with no layer, so the calculation doesn't show which way it moves a threshold.", "threshold_shift_of_all_cells_V": {"mean": -0.228, "standard_error": 0.086, "cells": 127, "mean_from_the_stack_with_no_layer": 0.036}, "r2SCAN": {"vacuum_step_hafnia_less_silica_eV": -1.054, "slab_gap_eV": 4.276, "highest_filled_state_shares": {"O": 0.96, "Si": 0.0, "Hf": 0.04, "B": 0.0, "Tm": 0.0}, "lowest_empty_state_shares": {"O": 0.43, "Si": 0.0, "Hf": 0.49, "B": 0.01, "Tm": 0.06}, "threshold_shift_V": 0.28, "largest_force_left_eV_per_angstrom": 0.109, "dopants": {"B": {"effective_coordination_number": 2.96, "oxygen_bond_angstrom": 1.367, "share_of_its_oxygens_on_Si": 0.47, "share_of_its_oxygens_on_Hf": 0.41}, "Tm": {"effective_coordination_number": 4.19, "oxygen_bond_angstrom": 2.137, "share_of_its_oxygens_on_Si": 0.4, "share_of_its_oxygens_on_Hf": 0.6}}, "Si_O_Si_bridges": 42, "oxygens_on_one_Si": 12, "O_O_bonds": 0}, "structure_from_the_learned_potentials": {"cell_angstrom": [10.5, 10.5, 29.0], "elements": "O O O O O O Si O O O O Si O Si O O O O O O Si Si O O O Si O O Si Si O O Si O O O Si Si O O O Si O Si O Si O O O O O Si Si Si O O Si Si O Si O Si O Si O O O Si O O O Si O O O Hf O O O Hf Hf Hf O O O Hf Hf O O O O O O O O O O O Hf O O Hf O Hf O Hf O O Hf Hf O O Hf O O Hf Hf Hf O O O O O Hf Hf Hf O O O O O O Hf O O O Hf Hf O O Hf Hf O O B B O O B O B O O B O B Tm O Tm O O O O O", "tags": "10001101011011010100010001101011110100110100101110011000110110110010001012112222121121221212222111111221211221212112211222212111121221121112221211111111111111111111", "positions_angstrom": [[3.716, 9.774, 12.445], [0.661, 9.747, 8.306], [6.392, 0.08, 6.042], [7.056, 6.276, 7.931], [10.228, 1.89, 11.677], [6.498, 4.836, 9.992], [3.548, 4.322, 8.553], [6.008, 10.151, 13.755], [1.014, 5.761, 5.683], [10.444, 7.68, 10.38], [10.022, 3.406, 16.108], [2.032, 4.522, 5.982], [5.009, 7.012, 10.732], [7.137, 9.51, 10.032], [0.21, 8.219, 6.188], [8.721, 2.466, 9.662], [8.786, 9.761, 7.031], [3.432, 5.497, 9.576], [6.623, 9.384, 8.456], [3.448, 2.837, 9.2], [7.683, 5.137, 8.862], [5.228, 10.384, 12.354], [4.848, 4.446, 7.584], [6.923, 8.059, 6.106], [3.56, 4.6, 5.33], [10.291, 6.236, 9.638], [6.787, 6.164, 12.449], [0.083, 6.417, 8.095], [1.944, 9.541, 9.368], [8.781, 2.547, 8.056], [7.894, 8.177, 10.598], [2.572, 6.536, 11.677], [2.154, 10.174, 12.322], [2.752, 8.096, 9.455], [0.452, 0.403, 5.928], [1.811, 3.704, 12.04], [10.4, 6.648, 6.485], [6.131, 1.59, 6.609], [0.739, 5.21, 10.411], [5.153, 9.422, 16.199], [1.228, 3.154, 5.533], [1.55, 5.278, 11.81], [7.602, 1.926, 7.168], [0.953, 1.858, 6.494], [9.507, 9.483, 12.192], [5.069, 4.354, 5.977], [8.798, 5.738, 9.874], [5.888, 9.745, 11.019], [7.693, 1.928, 12.122], [2.431, 1.623, 7.104], [10.278, 2.245, 7.548], [1.001, 2.414, 12.582], [8.766, 1.545, 10.982], [3.51, 1.493, 8.296], [5.62, 2.829, 5.657], [5.017, 1.381, 7.762], [6.44, 9.683, 15.27], [5.834, 5.666, 11.284], [8.871, 6.285, 5.998], [3.447, 6.904, 10.345], [1.493, 9.878, 10.873], [7.275, 6.494, 6.34], [7.361, 8.406, 15.104], [9.285, 8.112, 11.412], [2.263, 4.556, 7.594], [8.531, 4.134, 7.924], [8.275, 0.163, 10.244], [10.399, 9.663, 6.861], [6.222, 5.468, 5.585], [3.064, 0.186, 9.105], [2.099, 1.253, 12.629], [7.186, 9.444, 6.92], [9.142, 1.419, 17.93], [3.948, 10.181, 23.657], [1.947, 0.699, 18.197], [9.206, 7.538, 19.482], [9.184, 2.535, 21.656], [7.444, 7.741, 23.612], [7.45, 10.184, 23.66], [5.695, 3.782, 23.24], [7.158, 0.306, 18.35], [7.447, 1.124, 22.135], [7.857, 5.248, 15.604], [8.802, 9.454, 19.029], [3.945, 2.488, 23.607], [0.043, 10.426, 18.461], [3.95, 6.369, 22.134], [9.197, 0.005, 21.846], [9.394, 7.016, 12.678], [3.944, 4.932, 23.665], [0.382, 6.451, 20.04], [2.19, 2.528, 21.654], [0.45, 4.928, 23.67], [9.192, 7.782, 21.654], [5.699, 0.006, 21.842], [7.448, 6.749, 19.971], [10.275, 7.064, 14.85], [3.912, 6.378, 20.008], [2.089, 2.256, 19.491], [6.143, 9.348, 19.007], [5.311, 1.491, 12.113], [5.7, 9.034, 23.232], [5.693, 2.532, 21.652], [3.464, 9.958, 17.007], [7.445, 4.933, 23.669], [9.154, 2.68, 19.565], [3.633, 2.99, 18.33], [0.44, 2.486, 23.61], [9.194, 3.783, 23.244], [5.523, 7.544, 19.36], [5.699, 5.253, 21.85], [2.226, 8.794, 16.093], [7.447, 6.372, 22.14], [8.576, 4.223, 18.415], [5.557, 1.526, 18.225], [2.201, 9.031, 23.232], [0.451, 6.366, 22.137], [6.956, 4.951, 17.227], [0.63, 3.651, 18.986], [2.206, 7.778, 21.648], [7.44, 2.49, 23.612], [3.954, 7.739, 23.605], [9.198, 5.256, 21.857], [2.224, 7.219, 19.309], [3.947, 1.12, 22.132], [0.046, 4.884, 17.531], [3.576, 1.242, 16.024], [10.231, 9.906, 16.554], [0.267, 1.316, 20.037], [0.455, 7.737, 23.604], [5.953, 6.527, 17.757], [2.198, 5.25, 21.847], [9.198, 9.035, 23.237], [1.109, 9.437, 13.338], [0.736, 8.571, 18.64], [0.448, 10.178, 23.663], [0.516, 7.996, 16.514], [3.789, 3.147, 16.015], [5.552, 3.795, 16.599], [2.195, 0.002, 21.844], [0.446, 1.118, 22.137], [2.196, 3.782, 23.24], [9.765, 0.306, 14.04], [5.7, 7.781, 21.648], [0.69, 3.369, 15.356], [6.408, 2.248, 12.472], [3.924, 1.408, 19.981], [9.514, 6.688, 17.615], [10.291, 9.907, 13.239], [1.766, 3.881, 16.03], [10.43, 6.645, 13.572], [7.31, 0.342, 16.151], [0.567, 2.758, 14.137], [4.507, 2.009, 18.868], [3.58, 8.563, 18.625], [4.932, 3.933, 13.148], [7.745, 6.669, 14.164], [4.715, 4.683, 12.015], [9.216, 1.229, 15.711], [1.571, 6.308, 17.549], [4.038, 3.756, 14.136], [0.789, 5.691, 13.201], [7.632, 1.442, 19.977], [6.206, 3.34, 13.239]]}, "structure_after_r2SCAN": {"cell_angstrom": [10.5, 10.5, 29.0], "elements": "O O O O O O Si O O O O Si O Si O O O O O O Si Si O O O Si O O Si Si O O Si O O O Si Si O O O Si O Si O Si O O O O O Si Si Si O O Si Si O Si O Si O Si O O O Si O O O Si O O O Hf O O O Hf Hf Hf O O O Hf Hf O O O O O O O O O O O Hf O O Hf O Hf O Hf O O Hf Hf O O Hf O O Hf Hf Hf O O O O O Hf Hf Hf O O O O O O Hf O O O Hf Hf O O Hf Hf O O B B O O B O B O O B O B Tm O Tm O O O O O", "tags": "10001101011011010100010001101011110100110100101110011000110110110010001012112222121121221212222111111221211221212112211222212111121221121112221211111111111111111111", "positions_angstrom": [[3.548, 9.806, 12.306], [0.661, 9.747, 8.306], [6.392, 0.08, 6.042], [7.056, 6.276, 7.931], [10.146, 1.852, 11.586], [6.482, 4.8, 9.96], [3.548, 4.322, 8.553], [5.812, 10.063, 13.609], [1.014, 5.761, 5.683], [10.327, 7.733, 10.381], [9.734, 3.447, 16.035], [2.032, 4.522, 5.982], [4.991, 6.977, 10.73], [7.074, 9.465, 10.03], [0.21, 8.219, 6.188], [8.603, 2.404, 9.637], [8.786, 9.761, 7.031], [3.409, 5.525, 9.542], [6.623, 9.384, 8.456], [3.448, 2.837, 9.2], [7.683, 5.137, 8.862], [5.067, 10.371, 12.214], [4.848, 4.446, 7.584], [6.923, 8.059, 6.106], [3.56, 4.6, 5.33], [10.272, 6.278, 9.641], [6.722, 6.044, 12.428], [0.083, 6.417, 8.095], [1.909, 9.579, 9.39], [8.781, 2.547, 8.056], [7.747, 8.098, 10.601], [2.591, 6.5, 11.713], [1.988, 10.219, 12.301], [2.693, 8.126, 9.55], [0.452, 0.403, 5.928], [1.699, 3.689, 12.029], [10.4, 6.648, 6.485], [6.131, 1.59, 6.609], [0.739, 5.285, 10.422], [4.626, 9.247, 15.908], [1.228, 3.154, 5.533], [1.527, 5.281, 11.833], [7.602, 1.926, 7.168], [0.953, 1.858, 6.494], [9.253, 9.264, 12.391], [5.069, 4.354, 5.977], [8.793, 5.731, 9.871], [5.759, 9.732, 10.908], [7.61, 1.861, 12.102], [2.431, 1.623, 7.104], [10.278, 2.245, 7.548], [0.826, 2.432, 12.564], [8.685, 1.493, 10.956], [3.51, 1.493, 8.296], [5.62, 2.829, 5.657], [5.017, 1.381, 7.762], [6.008, 9.513, 15.129], [5.779, 5.598, 11.247], [8.871, 6.285, 5.998], [3.421, 6.901, 10.367], [1.343, 10.013, 10.83], [7.275, 6.494, 6.34], [6.952, 8.24, 15.087], [9.123, 7.991, 11.43], [2.263, 4.556, 7.594], [8.531, 4.134, 7.924], [8.256, 0.065, 10.294], [10.399, 9.663, 6.861], [6.222, 5.468, 5.585], [3.064, 0.186, 9.105], [1.913, 1.267, 12.738], [7.186, 9.444, 6.92], [8.536, 1.379, 17.696], [3.2, 10.02, 23.449], [1.324, 0.652, 17.963], [8.441, 7.505, 19.296], [8.436, 2.374, 21.448], [6.696, 7.58, 23.404], [6.702, 10.023, 23.452], [4.947, 3.621, 23.032], [6.56, 0.126, 18.128], [6.698, 0.963, 21.927], [7.353, 5.064, 15.644], [8.22, 9.468, 18.903], [3.197, 2.327, 23.399], [-0.545, 10.366, 18.22], [3.202, 6.207, 21.926], [8.449, -0.157, 21.638], [9.239, 6.762, 12.54], [3.196, 4.77, 23.457], [-0.389, 6.343, 19.808], [1.442, 2.367, 21.446], [-0.298, 4.767, 23.462], [8.444, 7.621, 21.446], [4.951, -0.156, 21.634], [6.742, 6.544, 19.744], [9.854, 6.832, 14.77], [3.162, 6.201, 19.824], [1.416, 2.199, 19.278], [5.744, 8.985, 18.641], [5.213, 1.475, 11.995], [4.951, 8.872, 23.024], [4.945, 2.371, 21.444], [3.036, 9.894, 16.842], [6.697, 4.772, 23.461], [8.484, 2.54, 19.38], [3.085, 2.738, 18.12], [-0.308, 2.325, 23.402], [8.446, 3.622, 23.036], [4.794, 7.36, 19.138], [4.95, 5.092, 21.642], [1.685, 8.718, 16.046], [6.699, 6.21, 21.932], [7.966, 4.193, 18.378], [4.607, 0.84, 17.982], [1.453, 8.869, 23.024], [-0.297, 6.204, 21.929], [6.335, 4.811, 17.213], [-0.025, 3.578, 18.868], [1.458, 7.616, 21.44], [6.691, 2.329, 23.404], [3.206, 7.578, 23.397], [8.45, 5.095, 21.649], [1.537, 7.162, 19.188], [3.199, 0.958, 21.924], [-0.691, 4.914, 17.519], [3.056, 1.058, 15.707], [9.597, 9.797, 16.355], [-0.394, 1.211, 19.834], [-0.293, 7.575, 23.396], [5.077, 6.252, 17.572], [1.45, 5.089, 21.639], [8.45, 8.874, 23.029], [0.973, 9.378, 13.256], [0.115, 8.525, 18.499], [-0.3, 10.016, 23.455], [-0.018, 7.933, 16.397], [3.448, 2.919, 15.859], [5.238, 3.343, 16.68], [1.447, -0.159, 21.636], [-0.302, 0.957, 21.929], [1.448, 3.621, 23.032], [9.727, 0.367, 13.971], [4.952, 7.62, 21.44], [0.395, 3.372, 15.252], [6.314, 2.196, 12.406], [3.185, 1.228, 19.84], [8.8, 6.729, 17.445], [10.155, 9.849, 13.245], [1.567, 3.71, 15.808], [10.216, 6.486, 13.494], [6.804, 0.218, 15.993], [0.15, 2.88, 13.987], [3.769, 1.644, 18.664], [2.992, 8.458, 18.532], [4.841, 3.86, 13.094], [7.583, 6.52, 14.21], [4.652, 4.595, 11.942], [8.704, 1.222, 15.487], [0.892, 6.227, 17.434], [3.94, 3.681, 14.07], [0.773, 5.735, 13.215], [6.866, 1.37, 19.697], [6.116, 3.261, 13.208]]}, "notes_on_the_results": {"known_limit": "Where our DFT code holds a lanthanide's 4f shell in the core, it uses pslibrary's PAW files with an added f projector. That projector was set by agreement with VASP, so a repeat in VASP isn't wholly independent. "}, "run_times": ["melt and quench of 2 cells with the learned potential PET-MAD, 64 runs (164 atoms): 2,099 to 4,952 s each on 4 vCPUs (AMD EPYC, Intel Xeon).", "r²SCAN relaxation in our DFT code, 128 runs (164 atoms): 104 to 811 s each on 16 vCPUs (AMD EPYC, Intel Xeon).", "HSE06 single point in our DFT code, 4 runs (164 atoms): 453 to 1,046 s each on 16 vCPUs (AMD EPYC, Intel Xeon)."]}